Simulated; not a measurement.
{"formula": "RbNdMo2O8", "space_group": "Pbcn", "property": "point defect", "of": {"defect": "F on O's site", "site": ["O", "8d", 0.2348, 0.4091, 0.683]}, "method": {"name": "HSE06 supercell at one k-point, with the atoms held where r²SCAN left them after a search in PBEsol, and corrected for its size", "program": "VASP 6.6.1, with our DFT code for the band gap and the permittivities, and pydefect 0.10.1 for the correction"}, "notes": ["Only the nearest neighbours are listed, so longer bonds may be left out.", "In such a compound of Mo, HSE06's gap may be too wide as well as too narrow, and the levels' depths err with it.", "The remaining notes are on the crystal's structure and ground state.", "Nd is calculated as trivalent, with its 4f electrons held in the core, so their moment and levels are left out. Its PAW file is pslibrary's, regenerated with an added f projector that was set by agreement with VASP.", "The gap in r²SCAN is usually too narrow, but the 4f levels that are left out, above all Pr's and Tb's, can really lie inside a wide gap, and make the real one narrower still."], "caution": "Some of these results are doubtful; see the notes after them.", "values": {"host_band_gap_eV": 5.13, "stable_charges": [1, 0], "transition_levels": [{"charges": "+1/0", "above_valence_band_eV": 3.83, "below_conduction_band_eV": 1.3}]}, "structure": {"cell": {"a": 5.184, "b": 19.056, "c": 8.261}, "sites": [["Rb", "4c", 0, 0.2299, 0.25], ["Nd", "4c", 0, 0.9933, 0.25], ["Mo", "8d", 0.0197, 0.3995, 0.5158], ["O", "8d", 0.1034, 0.3156, 0.9748], ["O", "8d", 0.2348, 0.4091, 0.683], ["O", "8d", 0.2205, 0.4015, 0.3431], ["O", "8d", 0.2452, 0.4629, 0.0011]], "relaxed_in": "r²SCAN", "starting_structure": "a measured one from the Crystallography Open Database"}, "ground_state": {"method": "r²SCAN", "program": "our DFT code", "energy_above_hull_meV_per_atom": 0, "magnetic_order_without_4f_moments": "none"}, "notes_on_the_results": {"notes": ["Charges from +1 to −1 were calculated, in a supercell of 96 atoms whose images lie 9.8 Å apart. There, at one mean-value k-point, away from Γ, VASP relaxed twelve defect structures with PBEsol, and then, with r²SCAN, the best at each charge that the defect held. A relaxation stops, often at its first step in the second functional, once it is predicted to gain under 4 meV more in the first or 8 meV in the second, and that gain is counted. One that runs out of steps may have up to 50 meV left. The size correction (after Kumagai and Oba) uses a static permittivity taken as 6.3 to 10.4 by axis. In our DFT code's perturbation theory with r²SCAN a polar vibration is too near zero in frequency to fix the permittivity, and that vibration is taken as real and very soft. Of three sites it is on the one that is lowest at a charge of +1, by 0.13 and 0.15 eV in PBEsol. Its other charges were started only there, and on another site its levels may differ. Of the four sites that O has, only three were calculated.", "VASP then ran HSE06 on three of the defect's structures and on the perfect cell, with the atoms held. Those are the states that were stable in r²SCAN or might become so, and the hybrid hasn't tested any other charge. The valence-band top is the perfect cell's highest level, moved by r²SCAN's step from its k-point to the true top, and the gap of 5.1 eV is HSE06's by our DFT code. The 4f electrons of Nd are held in the core, so any band edge, level or trapping that they would bring is left out.", "As the Fermi level rises through the gap, the defect's charge goes from +1 to 0. (+1/0) lies 3.83 eV above the valence-band top and 1.30 eV below the conduction-band bottom. No negative state was found to be stable in the gap (though the crossing (0/−1) lies only 0.15 eV inside the conduction band).", "Counting from the valence-band top, the study from r²SCAN's energies, in the same gap, has (+1/0) at 3.89 eV; (0/−1) at 5.03 eV.", "At a charge of +1, it has 1 Mo at 1.99 Å and 1 Nd at 2.46 Å, where O had 1 Mo at 1.78 Å and 1 Nd at 2.38 Å, and lies 0.4 Å off the site. At a charge of 0, with one unpaired electron and 80% of the atoms' spin on one Mo, it has 1 Mo at 2.04 Å, 1 Nd at 2.39 Å and 1 Rb at 2.86 Å, where O had 1 Mo at 1.78 Å, 1 Nd at 2.38 Å and 1 Rb at 3.04 Å, and lies 0.5 Å off the site.", "At a charge of −1, HSE06 leaves a force of 1.1 eV/Å, net of any in the perfect cell, on an atom of a localised state that misses being stable by 0.15 eV, so that state might gain up to some tenths of an eV by relaxing."], "on_the_method": {"known_error": "Twenty donors' levels were 0.13 eV from measured ones on average, but the eight deeper than 0.1 eV were 0.3 off and the worst 1.2."}}, "run_times": {"this_property": ["Our DFT code, r²SCAN single point (48 atoms, 12 k-points): 31 s on 4 vCPUs (AMD EPYC).", "Our DFT code, HSE06 single point with band energies (48 atoms, 8 k-points, bands at 1 k-point): 2.8 min on 32 vCPUs (AMD EPYC).", "Our DFT code, r²SCAN single point with band energies (48 atoms, 24 k-points, bands at 4 k-points): 17 s on 16 vCPUs (AMD EPYC).", "Our DFT code, r²SCAN DFPT Γ-point phonons, permittivity and Born charges with their ground state (48 atoms, 12 k-points): 29 min on 16 vCPUs (AMD EPYC).", "pydefect, finite-size charge corrections, 13 runs: 2 to 4 s each on 4 vCPUs (AMD EPYC), summing to 37 s.", "Its runs, timed or not, include those on the perfect crystal, and the semilocal search for the defect's structures."]}}